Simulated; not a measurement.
{"formula": "V2GaC", "space_group": "P6_3/mmc", "property": "relaxed structure and formation energy", "method": {"name": "r²SCAN", "program": "dft", "known_error": "On alloys and other crystals with few anions or none in our tests, it missed measured formation enthalpies by 0.05 eV per atom and volumes by 1.5% on average. Its competing phases and elements may have used any of our builds. Put on one zero, their energies agreed within 0.13 meV per atom in nine of ten, but about one magnetic run in fifty ended in another state."}, "notes": ["A learned potential took the relaxation's first steps, and DFT finished it. No distortion of lower symmetry was looked for, except any that an order of spins or orbitals brings, so the crystal may be unstable against one.", "The hull is built from a list of measured and predicted phases of these elements, in the same method. Most of those were relaxed by a learned potential and then loosely by DFT, which in a few left the potential's cell as it was.", "In our tests the cohesive energies of 22 transition metals missed by 0.4 eV per atom on average, and a compound carries its elements' errors in proportion.", "The states at the Fermi level are averaged over about 0.1 eV.", "The formation energy is relative to bcc V, α-Ga and graphite.", "Our list of phases has no other structure of this formula, so none was compared."], "values": {"formation_energy_eV_per_atom": -0.586, "energy_above_hull_meV_per_atom": 0, "cohesive_energy_eV_per_atom": 5.54, "band_gap_eV": 0.0, "states_at_fermi_level_per_eV_per_atom": 0.58, "unenhanced_sommerfeld_coefficient_mJ_per_K2_per_mol_of_atoms": 1.37, "density_g_per_cm3": 6.48, "volume_Å3_per_atom": 11.77, "magnetic_order": "none", "dimensions_of_bonding": 3, "is_polar": false, "nearest_neighbours_Å": {"V–C": 2.01, "V–Ga": 2.69}, "neighbours": {"V": "3 C at 2.01 Å, 3 Ga at 2.69 Å and 9 V (3 at 2.77 and 6 at 2.92 Å)", "Ga": "6 V at 2.69 Å and 6 Ga at 2.92 Å [anticuboctahedron]", "C": "6 V at 2.01 Å [CV₆ octahedron]"}, "lowest_mixture_of_other_formulas": [{"formula": "V3GaC2", "space_group": "P6_3/mmc", "share_of_atoms": 0.577, "formation_energy_eV_per_atom": -0.602, "structure_is_from": "OQMD"}, {"formula": "V3GaC", "space_group": "Cmcm", "share_of_atoms": 0.288, "formation_energy_eV_per_atom": -0.486, "structure_is_from": "Alexandria"}, {"formula": "V2Ga5", "space_group": "P4/mbm", "share_of_atoms": 0.135, "formation_energy_eV_per_atom": -0.305, "structure_is_from": "the Materials Project"}], "energy_above_that_mixture_meV_per_atom": -58}, "measured": ["Measured: density 6.39 g/cm³ (theoretical density from lattice parameters)."], "structure": {"cell": {"a": 2.916, "c": 12.786}, "sites": [["V", "4f", "1/3", "2/3", 0.586], ["Ga", "2c", "1/3", "2/3", 0.25], ["C", "2a", 0, 0, 0]], "relaxed_in": "r²SCAN", "before_relaxation": {"source": "a calculated one from the Materials Project", "space_group": "P6_3/mmc", "cell": {"a": 2.919, "c": 12.789}, "sites": [["V", "4f", "1/3", "2/3", 0.5864], ["Ga", "2c", "1/3", "2/3", 0.25], ["C", "2a", 0, 0, 0]]}}, "notes_on_the_results": {"notes": ["Through its 3 C, V shares edges with 3 V, and corners with 9 V (V–C–V 93 to 180°). That count leaves out Ga.", "The relaxed crystal is itself among the listed phases, one from the Materials Project, and the Materials Project or the COD lists a sample in its space group.", "No lower state came from starting with parallel or opposed spins."]}, "run_times": {"relaxation_and_ground_state": ["r²SCAN single point, 11 runs: from 4 s (8 atoms, 432 k-points, light settings) to 39 s (16 atoms, 216 k-points, spin-polarised, light settings) on 4 vCPUs, summing to 2.1 min.", "r²SCAN relaxation, 2 runs (8 atoms): 10 s (1,156 k-points, 4 steps) and 15 s (507 k-points, 6 steps) on 4 vCPUs.", "r²SCAN single point with band energies (8 atoms, 588 k-points, bands at 216 k-points): 19 s on 4 vCPUs (Intel Xeon Platinum 8488C).", "Together these used 11 vCPU-minutes."]}}